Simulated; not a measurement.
{"material": "amorphous Ti₅₇Ga₃₇Ta₆ oxide", "family": "optical oxide films and glasses", "design": {"base": "Ti", "second": "Ga", "second_percent": 37, "third": "Ta", "third_percent": 6, "fourth": null, "fourth_percent": 0}, "nominal_atomic_percent": {"Ga": 13.01, "O": 64.85, "Ta": 2.11, "Ti": 20.04}, "method": "The learned potential PET-MAD-S 1.6 cooled 6 melts of about 100 atoms (starting temperature 2900 to 3900 K) at 64 to 85 K/ps, with its pressure corrected to DFT's, to 45% of their starting temperature, and then to 300 K in a few ps. r²SCAN+rVV10 then relaxed each glass's atoms and volume at 0 K. Springs kept the hot anions from pairing. So fast a quench leaves more disorder than a real glass has, and the composition may really crystallise or unmix. VASP then calculated the cells in r²SCAN+rVV10 at one k-point, without spin. A cell counts as relaxed if no force is over 0.15 eV/Å. A learned potential proposes how the ions follow a strain or a field, and directions in which it slides are pinned. That can leave one cell's modulus a fifth too high. The moduli are Voigt's averages, an upper bound. Neighbours are counted within 1.32 times the cation's usual distance to its three nearest anions, and their means are over the cations. The mean bond length averages each kind of bond's median. The formation energy is from the elements' crystals and molecules, whose runs had their own cutoff and k-meshes, with no correction. The electrons' responses are plain r²SCAN's. The spectrum is of independent electrons on a finer mesh, with the empty bands raised by HSE06's shift. Tauc's line is fitted where α is 30,000 to 200,000 per cm, and no gap is given where it ends well below the cells' lowest transitions. The index is at 633 nm, from ε∞ in a finite field, with that spectrum's dispersion.", "check_against_measurements": {"summary": "Against measurements on dense films and bulk glasses of oxides and oxynitrides, this method's mean error, and its root-mean-square error in a change, were: density 1% low and 5% (45 cases); Young's modulus 18% low and 21% (29 cases); index 1% high and 3% (34 cases); dielectric constant κ 3% low and 37% (76 cases); Tauc gap 13% low and 23% (31 cases, and 1 with no value). Over amorphous materials of all sorts, they were 1% high and 2% for 50 bond lengths, and 1% high and 13% for 53 coordination numbers. No formation energy or thermal conductivity was compared.", "properties": {"density": {"bar": "met", "least_change_taken_as_resolved": "12%"}, "Young's modulus": {"bar": "missed, with an error in a change of 21% (23% among films), against a bar of 11% and 64% for predicting no change", "least_change_taken_as_resolved": "26%"}, "refractive index": {"bar": "missed, with an error in a change of 4.1% among films, against a bar of 3.5% and 19% for predicting no change", "least_change_taken_as_resolved": "7%"}, "dielectric constant κ": {"bar": "missed, with an error in a change of 37% (45% among films), against a bar of 15% and 90% for predicting no change", "least_change_taken_as_resolved": "57%"}, "Tauc gap": {"bar": "missed, with an error in a change of 23%, against a bar of 9% and 39% for predicting no change", "least_change_taken_as_resolved": "26%"}, "mean bond length": {"bar": "missed, with an error in a change of 2.7% among films, against a bar of 2% and 22% for predicting no change", "least_change_taken_as_resolved": "4%"}, "mean coordination number": {"bar": "missed, with an error in a change of 13% (15% among films), against a bar of 10% and 69% for predicting no change", "least_change_taken_as_resolved": "17%"}}}, "density_g_per_cm3": {"mean": 4.702, "standard_error": 0.035, "cells": 6}, "youngs_modulus_gpa": {"mean": 117.81, "standard_error": 5.819, "cells": 6}, "refractive_index": {"mean": 2.211, "standard_error": 0.008, "cells": 4}, "static_dielectric_constant": {"mean": 21.437, "standard_error": 0.399, "cells": 4}, "tauc_gap_ev": {"mean": 4.209, "standard_error": 0.036, "cells": 4}, "mean_coordination": {"mean": 5.319, "standard_error": 0.029, "cells": 6}, "mean_bond_length_angstrom": {"mean": 1.931, "standard_error": 0.002, "cells": 6}, "formation_energy_ev_per_atom": {"mean": -2.841, "standard_error": 0.014, "cells": 6}, "reuss_lower_bound_on_youngs_modulus_gpa": 103.858, "neighbours": {"Ga": {"O": {"number": 4.675, "median_distance_angstrom": 1.895}}, "O": {"Ga": {"number": 0.928, "median_distance_angstrom": 1.895}, "Ta": {"number": 0.206, "median_distance_angstrom": 2.019}, "Ti": {"number": 1.745, "median_distance_angstrom": 1.939}}, "Ta": {"O": {"number": 6.154, "median_distance_angstrom": 2.019}}, "Ti": {"O": {"number": 5.642, "median_distance_angstrom": 1.939}}}, "spectrum": {"note": "Near and below the gap it includes the defect states that so fast a quench leaves.", "photon_energy_ev": [3.2, 3.7, 4.2, 4.7, 5.2, 5.7, 6.2, 6.7, 7.2], "epsilon_2": [0.0, 0.0, 0.035, 0.981, 3.267, 4.97, 5.537, 5.297, 5.063]}, "notes_on_the_results": {"remarks": ["HSE06's highest filled and lowest empty levels at Γ, which may be a defect's, lie 4.33, 4.21, 4.45, 4.04 eV apart in the cells. It puts the six levels on each side of the gap 1.23 eV further apart, on average, than r²SCAN does.", "Tauc's line is fitted to the cells' mean r²SCAN spectrum of independent electrons, raised by that much, where α is 30,000 to 200,000 cm⁻¹. α first reaches 10,000 cm⁻¹ at 4.35 eV and 100,000 cm⁻¹ at 4.75 eV.", "The cells' own indices are 2.190, 2.230, 2.206, 2.217, and those cells' mean density is 4.684 g/cm³."]}, "run_times": ["melt and quench on the learned potential PET-MAD-S 1.6 (with VASP's single points, to correct its pressure), 6 runs (97 to 103 atoms): 3,439 to 9,560 s each on 4 vCPUs (AMD EPYC, Intel Xeon).", "r²SCAN+rVV10 relaxation in VASP, 6 runs (97 to 103 atoms): 1,002 to 18,035 s each on 16 vCPUs (AMD EPYC, Intel Xeon).", "r²SCAN response to a field in VASP, 4 runs (97 to 102 atoms): 1,404 to 2,328 s each on 16 vCPUs (AMD EPYC, Intel Xeon).", "r²SCAN+rVV10 force constants in VASP, 4 runs (97 to 102 atoms): 1,462 to 3,755 s each on 16 vCPUs (AMD EPYC, Intel Xeon).", "r²SCAN+rVV10 elastic constants in VASP, 6 runs (97 to 103 atoms): 2,447 to 6,187 s each on 16 vCPUs (AMD EPYC, Intel Xeon).", "HSE06 levels in VASP, 4 runs (97 to 102 atoms): 280 to 345 s each on 16 vCPUs (AMD EPYC).", "r²SCAN optical spectrum in VASP, 4 runs (97 to 102 atoms): 770 to 985 s each on 16 vCPUs (AMD EPYC)."]}